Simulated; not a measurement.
{"formula": "YAlGe", "space_group": "I4/mmm", "property": "plasma frequency and Fermi velocity", "method": {"name": "r²SCAN", "program": "The DFT code and BoltzTraP2 26.3.1", "known_error": "In our tests on 28 metals, its plasma frequencies missed the measured ones by 13% in the median and were mostly too high, most of all in the magnets Fe and FeSn, at 1.7 and 2.6 times the measured."}, "notes": ["BoltzTraP2 interpolated the bands from 387 irreducible k-points. The sums over the Fermi surface are at 300 K, without spin–orbit coupling. The plasma frequency is Drude's, unscreened. All electrons are taken to have one mean free path λ, which isn't calculated. Correlations that make electrons heavier are left out."], "structure": {"cell": {"a": 4.114, "c": 14.374}, "sites": [["Y", "4e", 0, 0, 0.1614], ["Al", "4c", 0, 0.5, 0], ["Ge", "4e", 0, 0, 0.3669]], "relaxed_in": "r²SCAN", "starting_structure": "a calculated one from the Alexandria database"}, "values": {"plasma_frequency_eV": 4.25, "rms_fermi_velocity_1e5_m_per_s": 5.79, "resistivity_times_mean_free_path_1e-16_ohm_m2": 16.8, "lowest_plasma_frequency_eV": 4.24, "highest_plasma_frequency_eV": 4.25, "resistivity_times_mean_free_path_along_best_axis_1e-16_ohm_m2": 15.9, "resistivity_times_mean_free_path_along_worst_axis_1e-16_ohm_m2": 17.3}, "ground_state": {"method": "r²SCAN", "program": "dft", "energy_above_hull_meV_per_atom": 29, "magnetic_order": "none"}, "notes_on_the_results": {"notes": ["The plasma frequency is 4.25 eV in the ab plane and 4.24 along c, with a root mean square of 4.25. On their own k-mesh, these sums have 0.42 states per eV and atom at the Fermi level.", "The resistivity times λ is 17.3 × 10⁻¹⁶ Ω m² in the ab plane and 15.9 along c, with a harmonic mean of 16.8.", "The remaining notes are on the crystal's structure and ground state.", "The crystal lies 29 meV per atom above another structure of this formula, a measured one (COD 9007848) in space group Cmcm."]}, "run_times": {"this_property": ["r²SCAN single point with band energies, 2 runs (6 atoms, 400 k-points): 10 s (bands at 65 k-points) and 13 s (bands at 161 k-points) on 4 vCPUs (Intel Xeon).", "r²SCAN single point with band energies, 3 runs (6 atoms, 400 k-points): from 4 s (bands at 320 k-points) to 7 s (bands at 387 k-points) on 16 vCPUs, summing to 17 s.", "BoltzTraP2, band interpolation and Boltzmann transport, 3 runs (6 atoms, 3 bands): from 5 s (65 irreducible k-points) to 6 s (161 irreducible k-points) on 4 vCPUs (AMD EPYC), summing to 16 s.", "Together these used 7.1 vCPU-minutes."]}}